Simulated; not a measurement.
{"formula": "Sc6GaSe3S2", "space_group": "C2/m", "property": "plasma frequency and Fermi velocity", "method": {"name": "r²SCAN", "program": "The DFT code and BoltzTraP2 26.3.1", "known_error": "In our tests on 28 metals, its plasma frequencies missed the measured ones by 13% in the median and were mostly too high, most of all in the magnets Fe and FeSn, at 1.7 and 2.6 times the measured."}, "notes": ["BoltzTraP2 interpolated the bands from 11827 irreducible k-points. The sums over the Fermi surface are at 300 K, without spin–orbit coupling. The plasma frequency is Drude's, unscreened. All electrons are taken to have one mean free path λ, which isn't calculated. Correlations that make electrons heavier are left out."], "structure": {"cell": {"a": 16.701, "b": 3.774, "c": 7.704, "beta": 104.06}, "sites": [["Sc", "4i", 0.1628, 0, 0.0953], ["Sc", "4i", 0.1727, 0, 0.5707], ["Sc", "4i", 0.497, 0, 0.7553], ["Ga", "2a", 0, 0, 0], ["Se", "2c", 0, 0, 0.5], ["Se", "4i", 0.3318, 0, 0.1694], ["S", "4i", 0.3327, 0, 0.6651]], "relaxed_in": "r²SCAN", "starting_structure": "a calculated one from the Alexandria database"}, "values": {"plasma_frequency_eV": 3.55, "rms_fermi_velocity_1e5_m_per_s": 4.37, "resistivity_times_mean_free_path_1e-16_ohm_m2": 18.5, "lowest_plasma_frequency_eV": 2.6, "highest_plasma_frequency_eV": 3.94, "resistivity_times_mean_free_path_along_best_axis_1e-16_ohm_m2": 14.5, "resistivity_times_mean_free_path_along_worst_axis_1e-16_ohm_m2": 31.5}, "ground_state": {"method": "r²SCAN", "program": "dft", "energy_above_hull_meV_per_atom": 51, "magnetic_order": "none"}, "notes_on_the_results": {"notes": ["The plasma frequency is 3.94 eV along b, 3.93 at 8° from [101] and 2.60 at 21° from c, with a root mean square of 3.55. On their own k-mesh, these sums have 0.49 states per eV and atom at the Fermi level.", "The resistivity times λ is 14.5 × 10⁻¹⁶ Ω m² along b, 16.2 at 13° from [101] and 31.5 at 26° from c, with a harmonic mean of 18.5."]}, "run_times": {"this_property": ["r²SCAN single point with band energies, 18 runs (12 atoms, 192 k-points): from 14 s (bands at 86 k-points) to 72 s (bands at 1,897 k-points) on 16 vCPUs (AMD EPYC), summing to 12 min.", "BoltzTraP2, band interpolation and Boltzmann transport, 4 runs (12 atoms): from 4 s (5 bands, 86 irreducible k-points) to 16 s (6 bands, 1,897 irreducible k-points) on 4 vCPUs, summing to 31 s.", "BoltzTraP2, band interpolation and Boltzmann transport, 2 runs (12 atoms, 6 bands): 70 s (5,538 irreducible k-points) and 6.3 min (11,827 irreducible k-points) on 32 vCPUs (Intel Xeon).", "Together these used 7.3 vCPU-hours."]}}